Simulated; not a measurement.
{"formula": "EuY2UN4", "space_group": "P2_1/m", "property": "relaxed structure and formation energy", "method": {"name": "r²SCAN", "program": "dft", "known_error": "On compounds of Pa to Cm in our tests, with or without rVV10, it missed over 50 measured formation enthalpies by 0.07 to 0.08 eV per atom and 147 volumes by 2.2% on average. Its competing phases and elements may have used any of our builds. Put on one zero, their energies agreed within 0.13 meV per atom in nine of ten, but about one magnetic run in fifty ended in another state."}, "notes": ["A learned potential took the relaxation's first steps, and DFT finished it. No distortion of lower symmetry was looked for, except any that an order of spins or orbitals brings, so the crystal may be unstable against one.", "The values with spin–orbit coupling rest on a further run, with no atom moved and the spins started along c. All the others leave it out. With Pa to Cm we haven't tested the coupling's effect on the formation energy against measurement, and it can differ much between functionals and between programs.", "The hull is built from a list of measured and predicted phases of these elements, in the same method. Most of those were relaxed by a learned potential and then loosely by DFT, which in a few left the potential's cell as it was.", "In our tests the cohesive energies of 22 transition metals missed by 0.4 eV per atom on average, and a compound carries its elements' errors in proportion.", "In our tests the cohesive energies of Th to Cm missed by up to 1 eV per atom.", "The states at the Fermi level are averaged over about 0.1 eV.", "A label such as Eu1 counts that element's sites, in the structure's order.", "Our list of phases has no other structure of this formula, so none was compared.", "r²SCAN puts Eu's filled 4f levels too high, which narrows the gap of a compound of divalent Eu or closes it, and its volume can be 5% too small.", "The moments on uranium are the spins alone, without the orbital moment, which opposes the spin and is usually as large or larger. The real moments on uranium, and their order, may be quite different, and in many such metals they vanish.", "Uranium has no stable isotope, so this crystal is radioactive.", "DFT can miss strong correlation in the 5f bands of uranium, so the real states at the Fermi level may be quite different.", "r²SCAN can give a metal moments that are too large, or that the real one lacks, and can choose the wrong order."], "caution": "Some of these results are doubtful; see the notes after them.", "structure": {"cell": {"a": 6.032, "b": 7.013, "c": 11.612, "beta": 100.51}, "sites": [["Eu", "2e", 0.1244, 0.25, 0.8749], ["Eu", "2e", 0.6262, 0.25, 0.3746], ["Y", "4f", 0.1243, 0.5001, 0.3746], ["Y", "4f", 0.3746, 0.5003, 0.125], ["U", "2e", 0.375, 0.25, 0.6251], ["U", "2e", 0.8758, 0.25, 0.1239], ["N", "2a", 0, 0, 0], ["N", "2d", 0.5, 0, 0.5], ["N", "2e", 0.0351, 0.25, 0.5111], ["N", "2e", 0.2177, 0.25, 0.2396], ["N", "2e", 0.5319, 0.25, 0.0109], ["N", "2e", 0.7163, 0.25, 0.7378], ["N", "4f", 0.2556, 0.0105, 0.7446]], "relaxed_in": "r²SCAN", "before_relaxation": {"source": "a calculated one, made by putting other elements into a structure from the Materials Project or the Crystallography Open Database and relaxing it with the learned potential PET-OMat", "space_group": "I4/mmm", "cell": {"a": 4.959, "c": 9.789}, "sites": [["Eu", "2a", 0, 0, 0], ["Y", "4d", 0, 0.5, 0.25], ["U", "2b", 0, 0, 0.5], ["N", "4c", 0, 0.5, 0], ["N", "4e", 0, 0, 0.2766]]}}, "values": {"formation_energy_eV_per_atom": -1.722, "energy_above_hull_meV_per_atom": 34, "cohesive_energy_eV_per_atom": 6.1, "band_gap_eV": 0.0, "states_at_fermi_level_per_eV_per_atom": 0.33, "unenhanced_sommerfeld_coefficient_mJ_per_K2_per_mol_of_atoms": 0.79, "density_g_per_cm3": 8.58, "volume_Å3_per_atom": 15.09, "magnetic_order": "ferromagnetic", "kind_of_order_is_decided_in_this_method": true, "net_moment_μB_per_formula_unit": 8.38, "formation_energy_with_spin_orbit_eV_per_atom": -1.742, "band_gap_with_spin_orbit_eV": 0.0, "states_at_fermi_level_with_spin_orbit_per_eV_per_atom": 0.5, "dimensions_of_bonding": 3, "is_polar": false, "nearest_neighbours_Å": {"U–N": 2.23, "Y–N": 2.45, "Eu–N": 2.47}, "neighbours": {"Eu1 and Eu2": "6 N at 2.47 to 2.68 Å, 8 Y at 3.48 to 3.50 Å and 4 U at 3.49 to 3.52 Å [EuN₆ octahedron, angles 85 to 95°]", "Y1 and Y2": "6 N at 2.45 to 2.50 Å, 4 Eu at 3.48 to 3.50 Å, 4 U at 3.48 to 3.50 Å and 4 Y at 3.50 to 3.51 Å [YN₆ octahedron, angles 82 to 95°]", "U1": "6 N (2 at 2.23, 2 at 2.37 and 2 at 2.48 Å), 8 Y (6 at 3.49 and 2 at 3.50 Å) and 4 Eu (3 at 3.51 and 1 at 3.52 Å) [UN₆ octahedron, uneven bonds]", "U2": "6 N at 2.24 to 2.60 Å, 8 Y (4 at 3.48, 2 at 3.49 and 2 at 3.50 Å) and 4 Eu (1 at 3.49 and 3 at 3.51 Å) [UN₆ octahedron, uneven bonds]", "N1, N2 and N7": "2 Y at 2.45 to 2.46 Å, 2 U at 2.37 to 2.60 Å and 2 Eu at 2.47 to 2.49 Å", "N3, N4, N5 and N6": "1 U at 2.23 to 2.25 Å, 4 Y at 2.48 to 2.50 Å and 1 Eu at 2.67 to 2.68 Å"}, "lowest_mixture_of_other_formulas": [{"formula": "Y5UN6", "space_group": "C2/m", "share_of_atoms": 0.6, "formation_energy_eV_per_atom": -1.909, "structure_is_from": "Alexandria"}, {"formula": "Eu2UN3", "space_group": "Fddd", "share_of_atoms": 0.375, "formation_energy_eV_per_atom": -1.529, "structure_is_by_analogy": true}, {"formula": "UN", "space_group": "R-3m", "share_of_atoms": 0.025, "formation_energy_eV_per_atom": -1.516, "structure_is_from": "the Materials Project"}], "energy_above_that_mixture_meV_per_atom": 34}, "notes_on_the_results": {"notes": ["The crystal's relaxation began in space group I4/mmm with 8 atoms in the primitive cell, and didn't keep that symmetry.", "Through its 6 N, each Eu shares edges with 8 Y and 4 U, and corners with 4 Eu (Eu–N–Eu 175 to 180°) and 2 U. Through its 6 N, each Y shares edges with 4 Eu, 4 Y and 4 U, and corners with 6 Y (Y–N–Y 169 to 180°). Through its 6 N, each U shares edges with 4 Eu and 8 Y, and corners with 2 Eu and 4 U (U–N–U 180°).", "The formation energy is relative to distorted bcc Eu (antiferromagnetic in r²SCAN), hcp Y (ferromagnetic in r²SCAN, unlike the real metal; the moments lower that metal by about 40 meV per Y atom), α-U and N₂ molecules.", "A partly filled 5f shell has several states in r²SCAN, and a calculation can end in one that is up to 0.1 eV per atom above the lowest, with another gap and another ranking of the magnetic orders. In our tests, r²SCAN's volumes for metals with moments on uranium ran from 4% too small to 7% too large. An order of the 5f electrons can distort a crystal far more here than it really does: in our tests it strained a cubic one by 3.5%. In our tests against measurement, r²SCAN bound U₂N₃ too strongly, by 0.12 to 0.15 eV per atom, though it had UN's formation energy right.", "Spin–orbit coupling's change in the states at the Fermi level is so large that it may come from a sharp peak in the density of states, and is then unreliable."]}, "run_times": {"relaxation_and_ground_state": ["r²SCAN single point, 14 runs (spin-polarised): from 11 s (8 atoms, 147 k-points, light settings) to 40 s (8 atoms, 800 k-points) on 4 vCPUs (Intel Xeon), summing to 4.8 min.", "r²SCAN single point, 12 runs (spin-polarised): from 10 s (8 atoms, 1,024 k-points) to 2.7 min (32 atoms, 256 k-points) on 16 vCPUs, summing to 11 min.", "r²SCAN relaxation, 6 runs (spin-polarised): from 74 s (8 atoms, 400 k-points, 6 steps) to 40 min (32 atoms, 256 k-points, 6 steps) on 16 vCPUs, summing to 1.8 h.", "r²SCAN single point with band energies (32 atoms, 256 k-points, bands at 168 k-points, spin-polarised): 10 min on 16 vCPUs (Intel Xeon).", "r²SCAN single point with density of states (32 atoms, 40 k-points, 320-point k-mesh for the density of states, spin-polarised): 2.2 min on 16 vCPUs (Intel Xeon).", "r²SCAN+SOC single point with density of states (32 atoms, 40 k-points, 320-point k-mesh for the density of states): 6.6 min on 16 vCPUs (Intel Xeon).", "Together these used 37 vCPU-hours."]}}